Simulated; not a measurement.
{"formula": "Sm2O2(CN2)", "space_group": "P-3m1", "property": "point defect", "of": {"defect": "N vacancy"}, "method": {"name": "r²SCAN supercell at one k-point, searched from several starting structures in PBEsol, corrected for its size, and set against HSE06's band edges", "program": "VASP 6.6.1, with our DFT code for the band edges and the permittivity, and pydefect 0.10.1 for the correction", "known_error": "Seven anion vacancies' levels were 0.6 eV from measured ones on average; formation energies were 0.5 eV off for Schottky and Frenkel pairs, nearly all in halides, and a like calculation of neutral oxygen vacancies was 0.8 eV off."}, "notes": ["Charges from +3 to −3 were calculated, in a supercell of 63 atoms whose images lie 10.6 Å apart. There, at one mean-value k-point, away from Γ, VASP relaxed 13 defect structures with PBEsol, and then, with r²SCAN, the best at each charge that the defect held. A relaxation stops, often at its first step in the second functional, once it is predicted to gain under 4 meV more in the first or 8 meV in the second, and that gain is counted. One that runs out of steps may have up to 50 meV left. The size correction (after Kumagai and Oba) uses a static permittivity of 10.5 to 12.1 by axis.", "Aligned by the mean electrostatic potential, HSE06's valence-band top lies 0.54 eV below r²SCAN's, and its conduction-band bottom 0.29 eV above r²SCAN's, whose gap is 4.22 eV with the supercell's settings. The 4f electrons of Sm are held in the core, so any band edge, level or trapping that they would bring is left out. Unless it is said below, a deep level stays put while those edges move, so its depth changes by that edge's shift.", "The remaining notes are on the crystal's structure and ground state.", "Sm is calculated as trivalent, with its 4f electrons held in the core, so their moment and levels are left out. Its PAW file is pslibrary's, regenerated with an added f projector that was set by agreement with VASP.", "Sm's empty 4f level may really lie below the conduction band, and narrow the gap.", "The gap in r²SCAN is usually too narrow, unless a real 4f level lies inside it."], "caution": "Some of these results are doubtful; see the notes after them.", "structure": {"cell": {"a": 3.828, "c": 8.269}, "sites": [["Sm", "2d", "1/3", "2/3", 0.3207], ["C", "1a", 0, 0, 0], ["O", "2d", "1/3", "2/3", 0.6031], ["N", "2c", 0, 0, 0.1485]], "relaxed_in": "r²SCAN", "starting_structure": "a calculated one from the Materials Project"}, "values": {"host_band_gap_eV": 5.05, "stable_charges": [1, 0, -1, -2, -3], "further_charges_may_be_stable": true, "transition_levels": [{"charges": "+1/0", "above_valence_band_eV": 4.06, "below_conduction_band_eV": 0.99}, {"charges": "0/-1", "above_valence_band_eV": 4.56, "below_conduction_band_eV": 0.49}, {"charges": "-1/-2", "above_valence_band_eV": 4.74, "below_conduction_band_eV": 0.3}, {"charges": "-2/-3", "above_valence_band_eV": 4.87, "below_conduction_band_eV": 0.17}], "formation_energy_with_fermi_level_at_valence_band_top_eV": {"+1": -1.57, "0": 2.48, "-1": 7.05, "-2": 11.79, "-3": 16.66}, "formation_energy_with_fermi_level_in_mid_gap_eV": 0.95, "growth_for_these_energies": {"favours_the_defect": "most", "chemical_potentials_from_elements_at_0_K_eV": {"N": -1.19}, "in_equilibrium_with": ["elemental C", "solid Sm₂O₃ from the Materials Project", "solid SmN from the Materials Project"]}, "opposite_growth": {"chemical_potentials_from_elements_at_0_K_eV": {"N": -1.03}, "in_equilibrium_with": ["N₂ gas at 1000 K and 1 bar"], "adds_to_formation_energy_eV": 0.16}, "unpaired_electrons": {"+1": 0, "0": 1, "-1": null, "-2": 1, "-3": 0}, "capture_of_a_carrier": {"charge_before": 0, "captures": "hole", "zero_phonon_line_eV": 4.06, "relaxation_energy_eV": 0.93, "mean_phonon_energy_meV": 104, "huang_rhys_factor": null, "classical_barrier_to_nonradiative_capture_eV": 2.65, "emission_peak_if_radiative_eV": 3.13, "emission_width_at_300_K_eV": 0.74}}, "ground_state": {"method": "r²SCAN", "program": "our DFT code", "energy_above_hull_meV_per_atom": 0, "magnetic_order_without_4f_moments": "none"}, "notes_on_the_results": {"notes": ["At a charge of +1, its nearest C (at first 1.23 Å away) moves about 0.4 Å inwards. At a charge of 0, with one unpaired electron and 68% of the atoms' spin on one N, one C and two Sm, its nearest C (at first 1.23 Å away) moves about 0.1 Å inwards. At a charge of −1, with two unpaired electrons and 63% of the atoms' spin on one N, one C and one Sm, its nearest C (at first 1.23 Å away) moves about 0.1 Å inwards. At a charge of −2, with one unpaired electron and 71% of the atoms' spin on one C, one N and one Sm, its nearest C (at first 1.23 Å away) moves about 0.05 Å outwards. At a charge of −3, its nearest C (at first 1.23 Å away) moves about 0.15 Å outwards.", "At a charge of 0 the defect can capture a hole from the valence-band top, which frees 4.06 eV. The atoms then move, by 3.8 amu^½ Å in mass-weighted distance, and give 0.93 eV to phonons, so the emission peaks at 3.13 eV. Of that relaxation, 0.32 eV is the correction for the cell's size, mostly for the ions' polarisation beyond it. The motion and its forces are only those within the cell. By the forces that set off that motion, the phonons' mean energy is 104 meV, and so the Huang–Rhys factor is 8.9. That makes the band 0.73 eV wide at half its height in the cold, and 0.74 eV at 300 K. The two states' parabolas cross 2.6 eV up, which is the classical barrier to capture without light. Any error in HSE06's gap passes into these energies. Stiff modes rule the phonons' mean energy, and far softer ones the atoms' motion, so that Huang–Rhys factor can't be trusted. The hole is taken from its band's edge, though by this method it first traps itself in this crystal, by 0.39 eV, which would lower the zero-phonon line by as much. In our tests in GaN, this method's emission peaks were 0.15 to 0.9 eV too low.", "The spin isn't settled, since with no unpaired electrons the charge of −1 lies only about 0.10 eV higher than with two. That near the conduction-band bottom, and at so high a charge, (−2/−3) may not lie in the gap at all, given the error of the correction for the cell's size.", "With the Fermi level at the valence-band top, O on N's site and a distant vacancy of O together cost 2.6 eV less, so there this vacancy may turn into such a pair.", "N₂ and O₂ are taken as no richer than at 1000 K and 1 bar, and all else is at 0 K. With the Fermi level less than 1.57 eV above the valence-band top its energy is below zero, so it would form until it had pushed the Fermi level back.", "The level (−2/−3) lies inside r²SCAN's own conduction band, and would leave the gap if it moved with that edge to HSE06's. The charges −1 and −2 are stable by 0.09 eV at most, which is within this method's error, so they may not all be stable. Each charge's spin was chosen at a k-point that splits degenerate levels, and in PBEsol unless another came close there, so a higher one may be the true one. HSE06 often makes so wide a gap too narrow, by a few tenths of an eV or, in the widest, by over 2 eV, so levels may lie further from one edge or both than is given, and one just inside the true gap may be missed. The edges' error also passes into the formation energies of charged states, and of those with a shallow or localised carrier."]}, "run_times": {"this_property": ["Our DFT code, r²SCAN single point (7 atoms, 108 k-points): 4 s on 4 vCPUs (Intel Xeon).", "Our DFT code, HSE06 single point with band energies (7 atoms, 75 k-points, bands at 2 k-points): 15 s on 16 vCPUs (Intel Xeon).", "Our DFT code, r²SCAN single point with band energies (7 atoms, 243 k-points, bands at 4 k-points): 6 s on 4 vCPUs (Intel Xeon).", "Our DFT code, r²SCAN DFPT Γ-point phonons, permittivity and Born charges with their ground state (7 atoms, 108 k-points, 144-point k-mesh for the field's response in a reduced basis, 400-point k-mesh for the sum of the electric susceptibility): 2.1 min on 4 vCPUs (AMD EPYC).", "pydefect, finite-size charge corrections, 18 runs: 2 to 4 s each on 4 vCPUs, summing to 43 s.", "Its runs, timed or not, include those on the perfect crystal, and any on an element, but not those behind its hull of competing phases."]}}